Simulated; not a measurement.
{"formula": "TlNbOBr4", "space_group": "C2", "property": "lattice thermal conductivity", "of": {"temperature_K": 300}, "method": {"name": "the phonons' Boltzmann equation with three-phonon, four-phonon and isotope scattering, and wave-like tunnelling between branches, on forces from r²SCAN+rVV10", "program": "The DFT code, phono3py 4.13 and FourPhonon 1.3, with our own scripts for the force constants", "known_error": "In our test of r²SCAN+rVV10 near 300 K on 14 crystals of layers or chains, and none of molecules, it was typically a factor of 1.4 from the measured value, and mostly too high."}, "notes": ["The crystal is taken as perfectly ordered, and any mixing of its elements on one kind of site, as in a solid solution, would usually lower the conductivity, and greatly if their masses differ widely.", "The conductivity is a mean over directions, for the perfect lattice as it is at 0 K, whether or not that survives to this temperature.", "The force constants were fitted to the forces in 206 randomly displaced supercells, with Born charges found by perturbation theory with r²SCAN.", "The strongest bonds set the cubic forces' share, which says little of a loosely held atom.", "The carriers' medians are weighted by the heat that each mode carries, and that of the free path needn't be the product of the other two. These medians follow whichever modes still carry the heat, so more scattering can raise them.", "Branches are counted from the lowest at each wavevector.", "The phonons' mesh has 1,710 wavevectors, and a listed mode's share of the heat is that of all its equivalent wavevectors together. The modes nearest Γ also stand for the longer waves that the mesh misses, so their shares, and those of the lowest frequencies, depend on the mesh. The four-phonon rates are sampled at random, so the lifetime and share of a mode that is scattered mostly that way can be far off.", "Tunnelling between branches is in the conductivity, and is left out of the shares of the heat and of the medians.", "An element's sites are numbered in the order in which the structure lists them.", "Wavevectors q are in the reciprocal axes of the conventional cell.", "The vibrations are calculated without spin–orbit coupling, which can shift them with such heavy atoms.", "The remaining notes are on the crystal's structure and ground state.", "The gap of a halide in r²SCAN+rVV10 is typically 25 to 35% too narrow, by our tests."], "caution": "Some of these results are doubtful; see the notes after them.", "values": {"conductivity_W_per_m_K": 0.97, "conductivity_by_axis_W_per_m_K": {"a": null, "b": 2.1, "c": null}, "principal_conductivities_W_per_m_K": [null, null, 2.1], "isotopically_pure_conductivity_W_per_m_K": 0.98, "conductivity_in_100_nm_grains_W_per_m_K": 0.88, "frequency_below_which_heat_is_carried_in_100_nm_grains_cm-1": {"50%": 220, "90%": 811}, "percent_of_heat_by_the_lowest_three_branches_in_100_nm_grains": 26, "lattice_thermal_diffusivity_mm2_per_s": 0.68, "isochoric_heat_capacity_MJ_per_m3_K": 1.42, "heat_carriers": {"median_free_path_nm": 5.7, "median_speed_km_per_s": 2.4, "median_lifetime_ps": 1.4, "percent_of_heat_capacity_that_carries_half_the_heat": 2.1}, "frequency_below_which_heat_is_carried_cm-1": {"50%": 163, "90%": 809}, "percent_of_heat_by_frequency_cm-1": {"0 to 100": 40, "100 to 200": 12, "200 to 300": 18, "300 to 400": 0, "400 to 500": 0, "500 to 600": 0, "600 to 700": 0, "700 to 800": 19, "800 to 900": 11}, "percent_of_heat_by_branch": {"1": 8, "2": 9, "3": 14, "4": 3, "5": 2, "6": 2, "7 to 21": 62}, "modes_that_carry_the_most_heat": [{"branch": 3, "at": "q = (0, 0, 1/9)", "equivalent_wavevectors": 2, "frequency_cm-1": 14, "speed_km_per_s": 2.6, "lifetime_ps": 43, "percent_of_heat": 1.8}, {"branch": 3, "at": "q = (1/5, 1/19, 0)", "equivalent_wavevectors": 4, "frequency_cm-1": 18, "speed_km_per_s": 2.9, "lifetime_ps": 16, "percent_of_heat": 1.3}, {"branch": 3, "at": "q = (0, 1/19, 0)", "equivalent_wavevectors": 2, "frequency_cm-1": 16, "speed_km_per_s": 3.4, "lifetime_ps": 18, "percent_of_heat": 1.1}, {"branch": 3, "at": "q = (1/5, 0, 0)", "equivalent_wavevectors": 2, "frequency_cm-1": 10, "speed_km_per_s": 1.9, "lifetime_ps": 46, "percent_of_heat": 1.0}, {"branch": 1, "at": "q = (1/5, 0, 0)", "equivalent_wavevectors": 2, "frequency_cm-1": 5, "speed_km_per_s": 1.8, "lifetime_ps": 48, "percent_of_heat": 1.0}, {"branch": 3, "at": "q = (0, 1/19, 1/9)", "equivalent_wavevectors": 4, "frequency_cm-1": 20, "speed_km_per_s": 2.9, "lifetime_ps": 10, "percent_of_heat": 0.8}, {"branch": 2, "at": "q = (0, 1/19, 1/9)", "equivalent_wavevectors": 4, "frequency_cm-1": 12, "speed_km_per_s": 1.8, "lifetime_ps": 24, "percent_of_heat": 0.8}, {"branch": 1, "at": "q = (0, 0, 1/9)", "equivalent_wavevectors": 2, "frequency_cm-1": 6, "speed_km_per_s": 1.8, "lifetime_ps": 38, "percent_of_heat": 0.7}], "heat_capacity_weighted_anharmonic_linewidth_percent_of_frequency": 5.9, "cubic_forces_at_classical_thermal_displacements_percent_of_harmonic": 19, "four_phonon_percent_of_heat_carrying_phonons_scattering": 24, "tunnelling_percent_of_conductivity": 9}, "structure": {"cell": {"a": 13.062, "b": 3.97, "c": 7.656, "beta": 107.62}, "sites": [["Tl", "2a", 0, 0, 0], ["Nb", "2b", 0, 0.5547, 0.5], ["O", "2b", 0, 0.9997, 0.5], ["Br", "4c", 0.1421, 0.4896, 0.3358], ["Br", "4c", 0.1467, 0.4902, 0.8084]], "relaxed_in": "r²SCAN+rVV10", "starting_structure": "a calculated one from the Materials Project"}, "ground_state": {"method": "r²SCAN+rVV10", "program": "dft", "energy_above_hull_meV_per_atom": 0, "magnetic_order": "none"}, "notes_on_the_results": {"notes": ["The direction of the lowest principal value lies 8° from the normal to b and c.", "The lowest value by direction isn't settled, since much of it is tunnelling between modes, which this method overestimates across weakly bound layers or chains. So only the highest counts as a value.", "The conductivity would be 38% higher without four-phonon scattering, and 7% lower in the relaxation-time approximation.", "Our own correction for the longest sound waves, which phono3py's mesh samples poorly, gives 6% of the conductivity.", "The grains' walls are taken to scatter every phonon. The conductivity in grains includes 0.09 W/(m K) of tunnelling, which was calculated again with the walls' scattering added to the modes' widths.", "Tunnelling isn't calculated again for the mean values without four-phonon scattering and with one isotope of each element, but is held at 0.09 W/(m K).", "By the fitted force constants, the lowest optical mode at Γ is 30 cm⁻¹, moving the atoms mostly along a, with 61% of its kinetic energy on Tl, 19% on Br and 18% on Nb; and the lowest mode of the waves that double the cell, at q = (1, 0, 1/2), is 16 cm⁻¹, with 70% of its kinetic energy on Tl and 30% on Br (17% on Br1 and 13% on Br2). Under 40 cm⁻¹ the fit can be off by tens of cm⁻¹, and can hide a weak instability. A mode can be low because its atoms are heavy, so these shares needn't show which atom is held most loosely.", "At 300 K its phonons are strongly damped. Heat then also shifts their frequencies, which is left out, and can change the value by a third or more.", "A separate calculation of its harmonic spectrum, by frozen waves, found no imaginary mode at its own wavevectors."]}, "run_times": {"this_property": ["Drawing of randomly displaced supercells: 2 s on 4 vCPUs (AMD EPYC).", "r²SCAN+rVV10 single point, 120 runs: from 7 s (21 atoms, 18 k-points) to 25 s (35 atoms, 3×3×3 k-mesh) on 16 vCPUs, summing to 21 min.", "r²SCAN+rVV10 single point, 90 runs: from 8 s (21 atoms, 2×2×2 k-mesh) to 21 s (28 atoms, 2×2×2 k-mesh) on 4 vCPUs (AMD EPYC), summing to 23 min.", "r²SCAN DFPT permittivity and Born charges with their ground state (7 atoms, 80 k-points, further k-points of its own for the field's response): 17 s on 16 vCPUs (AMD EPYC).", "phono3py and FourPhonon, phonon Boltzmann transport with three-phonon scattering and randomly sampled four-phonon processes, after a fit of force constants to given forces (7 atoms, 1,710 three-phonon q-points): 6.5 min on 16 vCPUs (Intel Xeon).", "Together these used 8.9 vCPU-hours."]}}